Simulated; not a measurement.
{"formula": "Bi6HfO8(PO4)2", "space_group": "C2", "property": "point defect", "of": {"defect": "Pb on Bi's site", "site": ["Bi", "4c", 0.0089, 0, 0.3503]}, "method": {"name": "r²SCAN supercell at one k-point, searched from several starting structures in PBEsol, relaxed in VASP, given its energies by single points in our DFT code, corrected for its size, and set against HSE06's band edges", "program": "VASP 6.6.1 for the supercells' structures, with our DFT code for their energies, our DFT code for the band edges and the permittivity, and pydefect 0.10.1 for the correction", "known_error": "Twenty-four acceptors' levels were 0.26 eV from measured ones on average, and mostly too deep, and localised holes were up to 0.8 eV too deep; formation energies were 0.5 eV off for Schottky and Frenkel pairs, nearly all in halides, and a like calculation of neutral oxygen vacancies was 0.8 eV off. All those tests but the oxygen vacancies' had VASP's energies for the supercells, and not our DFT code's. The cells weren't relaxed again in our DFT code, which would usually change the energies only slightly."}, "notes": ["Spin–orbit coupling is left out, and could move a level in the 6p shell of Pb by half an eV or more, though hardly one in its 6s shell.", "The remaining notes are on the crystal's structure and ground state.", "With spin–orbit coupling a gap in r²SCAN is usually too narrow, so it needn't be nearer the real one than the gap without."], "caution": "Some of these results are doubtful; see the notes after them.", "structure": {"cell": {"a": 15.581, "b": 5.458, "c": 11.429, "beta": 132.78}, "sites": [["Bi", "4c", 0.0089, 0, 0.3503], ["Bi", "4c", 0.1654, 0.4974, 0.6786], ["Bi", "4c", 0.1799, 0.5556, 0.0174], ["Hf", "2a", 0, 0.9827, 0], ["P", "4c", 0.1326, 0.4794, 0.2774], ["O", "2b", 0, 0.2493, 0.5], ["O", "2b", 0, 0.7638, 0.5], ["O", "4c", 0.0507, 0.6972, 0.166], ["O", "4c", 0.0683, 0.2427, 0.172], ["O", "4c", 0.1383, 0.4644, 0.4144], ["O", "4c", 0.1465, 0.7367, 0.8189], ["O", "4c", 0.1474, 0.2304, 0.8142], ["O", "4c", 0.1529, 0.9294, 0.058], ["O", "4c", 0.2486, 0.5017, 0.318]], "relaxed_in": "r²SCAN", "starting_structure": "a guess, made by putting other elements into another crystal's structure, and relaxing or resizing it with learned potentials"}, "values": {"host_band_gap_eV": 4.11, "stable_charges": [1, 0, -1], "transition_levels": [{"charges": "+1/0", "above_valence_band_eV": 0.76, "below_conduction_band_eV": 3.36}, {"charges": "0/-1", "above_valence_band_eV": 0.82, "below_conduction_band_eV": 3.29, "kind": "hole localised at the defect"}], "formation_energy_with_fermi_level_at_valence_band_top_eV": {"+1": 0.79, "0": 1.55, "-1": 2.37}, "formation_energy_with_fermi_level_in_mid_gap_eV": 0.31, "growth_for_these_energies": {"favours_the_defect": "most", "chemical_potentials_from_elements_at_0_K_eV": {"Pb": -1.61, "Bi": -1.6}, "in_equilibrium_with": ["O₂ gas at 1000 K and 1 bar", "solid HfO₂ from the Materials Project", "solid Bi₁₅O₂₁(PO₄) from the Materials Project", "solid PbBi₆O₄(PO₄)₄ from the Materials Project"]}, "unpaired_electrons": {"+1": 0, "0": 1, "-1": 0}}, "ground_state": {"method": "r²SCAN", "program": "our DFT code", "energy_above_hull_meV_per_atom": 0, "magnetic_order": "none"}, "notes_on_the_results": {"notes": ["Charges from +1 to −1 were calculated, in a supercell of 75 atoms whose images lie 11.3 Å apart. There, at one mean-value k-point, away from Γ, VASP relaxed eleven defect structures with PBEsol, and then, with r²SCAN, the best at each charge that the defect held. A relaxation stops, often at its first step in the second functional, once it is predicted to gain under 4 meV more in the first or 8 meV in the second, and that gain is counted. One that runs out of steps may have up to 50 meV left. The size correction (after Kumagai and Oba) uses a static permittivity of 19 to 47 by axis. Of three sites it is on the one that is lowest at a charge of −1, by 0.02 and 0.15 eV in PBEsol. Its other charges were started only there, and on another site its levels may differ.", "Aligned by the mean electrostatic potential, HSE06's valence-band top lies 0.53 eV below r²SCAN's, and its conduction-band bottom 0.22 eV above r²SCAN's, whose gap is 3.36 eV with the supercell's settings. These values leave out spin–orbit coupling, which narrows the ground state's gap by 0.35 eV. Unless it is said below, a deep level stays put while those edges move, so its depth changes by that edge's shift.", "The formation energies and levels are from single points in our DFT code with r²SCAN, at the same k-point, on the structures that VASP relaxed: the perfect cell's and the defect's at charges of +1, 0 and −1, and also as the trapped hole distorts it. The elements' energies are our DFT code's too, as the chemical potentials are. The structures, the spins, the orbitals that decide which states count and the relaxation that follows a capture are VASP's. So are r²SCAN's own gap and band edges above, and the energy by which the perfect crystal traps a carrier, which therefore compares only roughly with the energies here.", "At the level (0/−1) the hole is localised on and around one Pb (one with 4 O neighbours). Its energy is taken from the orbital that it empties, in the distorted cell with that orbital filled, since r²SCAN would spread it out, and moves with the valence-band top from r²SCAN to HSE06. In our tests holes that spread this far over their neighbours came out 0.2 to 0.3 eV too deep in a cell of the usual size.", "At a charge of −1, it has 4 O at 2.40 to 2.50 Å, where Bi had 4 O at 2.20 to 2.30 Å. At a charge of +1, it has 5 O at 2.11 to 2.28 Å, where Bi had 4 O at 2.20 to 2.30 Å, and one O atom has moved 0.7 Å towards the defect's site. At a charge of 0 the defect has the localised hole. 36% of its orbital is on one Pb, with 42% in all on four O nearby. The Pb's 4 bonds to O, of 2.40 to 2.50 Å, shorten by between 0.16 and 0.19 Å. The Pb moves 0.26 Å relative to those neighbours.", "The following capture's numbers are only for information, and aren't settled, since the carrier is loosely trapped, and in GaN such a one's emission came out 0.8 eV too low. At a charge of 0 the defect can capture an electron from the conduction-band bottom, which frees 3.29 eV. The atoms then move, by 4.2 amu^½ Å in mass-weighted distance, and give 0.89 eV to phonons, so the emission peaks at 2.40 eV. Of that relaxation, 0.36 eV is the correction for the cell's size, mostly for the ions' polarisation beyond it. The motion and its forces are only those within the cell. By the forces that set off that motion, the phonons' mean energy is 53 meV, and so the Huang–Rhys factor is 17. That makes the band 0.51 eV wide at half its height in the cold, and 0.58 eV at 300 K. The two states' parabolas cross 1.6 eV up, which is the classical barrier to capture without light. Any error in HSE06's gap passes into these energies.", "By this method a hole also traps itself in the perfect crystal, by 0.53 eV, so no more than the rest of its depth binds it to the defect.", "O₂ is taken as no richer than at 1000 K and 1 bar, and all else is at 0 K. With the Fermi level less than 1.74 eV below the conduction-band bottom its energy is below zero, so it would form until it had pushed the Fermi level back.", "The charge 0 is stable by only 0.03 eV, which is within this method's error, so it may not be stable at all. Only the nearest neighbours are listed, so longer bonds may be left out. In such a compound of Bi, HSE06's gap may be too wide as well as too narrow, and the levels' depths err with it. The edges' error also passes into the formation energies of charged states, and of those with a shallow or localised carrier.", "The remaining notes are on the crystal's structure and ground state.", "Without spin–orbit coupling, a wide gap in r²SCAN of an oxide of Bi is typically within about 10% of the measured edge of absorption."]}, "run_times": {"this_property": ["Our DFT code, r²SCAN single point, 6 runs: from 18 s (25 atoms, 24 k-points) to 1.9 min (75 atoms, 1 k-point, spin-polarised) on 4 vCPUs, summing to 6.5 min.", "Our DFT code, HSE06 single point with band energies (25 atoms, 24 k-points, bands at 1 k-point): 2.7 min on 16 vCPUs (AMD EPYC).", "Our DFT code, r²SCAN single point with band energies (25 atoms, 72 k-points, bands at 4 k-points): 15 s on 16 vCPUs (AMD EPYC).", "Our DFT code, r²SCAN DFPT Γ-point phonons, permittivity and Born charges with their ground state (25 atoms, 24 k-points, further k-points of its own for the field's response): 1.8 min on 16 vCPUs (AMD EPYC).", "Our DFT code, r²SCAN DFPT Γ-point phonons with their ground state (25 atoms, 120 k-points): 4.3 min on 16 vCPUs (AMD EPYC).", "pydefect, finite-size charge corrections, 20 runs: 2 to 4 s each on 4 vCPUs, summing to 52 s.", "Our DFT code, r²SCAN single point with band energies (25 atoms, 72 k-points, bands at 13 k-points): 2.0 min on 4 vCPUs (Intel Xeon).", "Its runs, timed or not, include those on the perfect crystal, and any on an element, but not those behind its hull of competing phases."]}}